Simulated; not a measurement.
{"formula": "NaCa2TcH6", "space_group": "Fm-3m", "property": "refractive index and optical absorption", "method": {"name": "r²SCAN by independent particles, moved to HSE06's gap, without excitons, local fields, phonons or spin–orbit coupling", "program": "dft", "known_error": "In our tests on 54 crystals with direct gaps over 1.2 eV, it missed the refractive index measured below the gap by 3% on average, while Abbe numbers were about a quarter too high, and absorption near the edge was often only half the measured."}, "notes": ["The onsets share the error of HSE06's gap. In our tests on 150 semiconductors to which it gave 1 to 4 eV, HSE06 missed the measured gap by 0.3 eV on average, and was up to about 1 eV too narrow in ionic ones.", "The remaining notes are on the crystal's structure and ground state.", "The gap in r²SCAN is typically 20 to 30% too narrow, by our tests."], "values": {"refractive_index_at_long_wavelengths": 2.2, "electronic_permittivity": 4.86, "refractive_index_at_589_nm": 2.31, "abbe_number": 15, "onset_of_direct_absorption_at_1_per_μm_eV": 3.47, "onset_above_band_gap_eV": 0.42, "onset_of_direct_absorption_at_10_per_μm_eV": 3.75, "direct_absorption_at_589_nm_per_μm": 0, "efficiency_of_an_ideal_solar_cell_0.5_μm_thick_by_direct_absorption_percent": 1.6}, "structure": {"cell": {"a": 7.551}, "sites": [["Na", "4a", 0, 0, 0], ["Ca", "8c", 0.25, 0.25, 0.25], ["Tc", "4b", 0.5, 0.5, 0.5], ["H", "24e", 0.268, 0, 0]], "relaxed_in": "r²SCAN", "starting_structure": "a calculated one from the Open Quantum Materials Database"}, "ground_state": {"method": "r²SCAN", "program": "dft", "energy_above_hull_meV_per_atom": 0, "magnetic_order": "none"}, "notes_on_the_results": {"notes": ["Every transition is moved up by 0.88 eV, which makes the least direct gap 3.06 eV, as in HSE06. That is also its band gap, to within 0.02 eV.", "The transition across r²SCAN's least direct gap, at X, is forbidden or nearly so: its Kane energy 2|p|²/m is under 0.01 eV. No transition at that point up to 3.0 eV higher has a mean Kane energy of 1 eV.", "Direct absorption that is under 1 per μm, but can still matter in a thick piece, begins at the least direct gap of 3.06 eV.", "Up to 10 eV, the mean ε₂, smoothed by 0.1 eV, has peaks of 4.6 at 4.8 eV and 11 at 7.3 eV.", "Sunlight (AM1.5G) offers 1.6 mA/cm² above the band gap of 3.05 eV, of which a film 500 nm thick on a mirror, with no reflection at its front, absorbs 0.6. With only the radiative loss of a perfect absorber with that gap, a film's efficiency would be 1.6%."]}, "run_times": {"this_property": ["HSE06 single point with band energies (10 atoms, 5×5×5 k-mesh, bands at 3 k-points): 11 s on 16 vCPUs (AMD EPYC).", "r²SCAN single point with independent-particle optics (10 atoms, 6×6×6 k-mesh, 67 bands, k·p interpolation between the k-points): 18 s on 4 vCPUs (AMD EPYC).", "r²SCAN single point with independent-particle optics (10 atoms, 6×6×6 k-mesh, 1 k-point for the optics, 29 empty bands): 6 s on 4 vCPUs (AMD EPYC).", "Together these used 4.5 vCPU-minutes."]}}